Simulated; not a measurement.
{"formula": "SrLaAu2", "space_group": "Amm2", "property": "Mössbauer parameters", "of": {"nucleus": "197Au"}, "method": {"name": "r²SCAN", "program": "dft", "known_error": "Those of linear gold(I) were 11 to 38% too small, and those of square-planar gold(III) up to 1.9 mm/s off, most of all where the measured one is near zero."}, "notes": ["Spin–orbit coupling is left out, which can move the gradients at and beside Au. In our tests it moved some heavy elements' by next to nothing, and Bi's in Bi₂Se₃ by over half.", "The line was fitted to shifts from −1.47 to +2.45 mm/s, so one outside that range may be further off."], "caution": "The crystal's structure or ground state is in some doubt; see the notes after the results.", "values": {"sites": {"Au1": {"isomer_shift_mm_per_s": null, "quadrupole_splitting_mm_per_s": -1.95, "Vzz_1e21_V_per_m2": -17.5, "asymmetry": 0.56, "Vzz_axis": "along a"}, "Au2": {"isomer_shift_mm_per_s": null, "quadrupole_splitting_mm_per_s": 1.11, "Vzz_1e21_V_per_m2": 9.58, "asymmetry": 0.74, "Vzz_axis": "along b"}}}, "structure": {"cell": {"a": 4.868, "b": 4.095, "c": 11.373}, "sites": [["Sr", "2a", 0, 0, 0], ["La", "2b", 0.5, 0, 0.2703], ["Au", "2a", 0, 0, 0.7235], ["Au", "2b", 0.5, 0, 0.5551]], "relaxed_in": "r²SCAN", "starting_structure": "a calculated one from the Alexandria database"}, "ground_state": {"method": "r²SCAN", "program": "dft", "energy_above_hull_meV_per_atom": 23, "magnetic_order": "none"}, "notes_on_the_results": {"notes": ["The parameters are for atoms at rest. Velocities are for the γ ray of 77.3 keV. The splitting has the sign of eQVzz, for the ground level's tabulated quadrupole moment Q of +547 mb (Stone, IAEA, INDC(NDS)-0833, 2021). A site's number counts its element's sites in the structure's order.", "At Au1 the isomer shift comes out as +6.98 mm/s.", "At Au2 the isomer shift comes out as +6.93 mm/s.", "By Löwdin's projections in the DFT code, Au1's d orbitals hold 9.63 electrons, and dxy + dx²−y² − (dxz + dyz)/2 − dz² is +0.03, with z along the axis of Vzz; Au2's d orbitals hold 9.64 electrons, and dxy + dx²−y² − (dxz + dyz)/2 − dz² is −0.01, with z along the axis of Vzz. These counts move charge from anions to cations, so they compare only between sites with like neighbours, and to about 0.03 electron. A positive imbalance makes Vzz more positive, but uneven p orbitals, which aren't counted, often outweigh it.", "The isomer shift is against a source in Pt, from the density at the nucleus by a straight line that is fitted to the measured shifts of 12 sites. It misses those by nearly a fifth of their range, so the shift isn't given as a value.", "The remaining notes are on the crystal's structure and ground state.", "Learned potentials relaxed some other structures of this formula and put them higher, and DFT didn't calculate them, so one may still be lower."]}, "run_times": {"this_property": ["r²SCAN single point with electric field gradients (4 atoms, 9,000 k-points): 94 s on 16 vCPUs (Intel Xeon).", "r²SCAN single point with electric field gradients on a coarser k-mesh as a check (4 atoms, 3,600 k-points): 70 s on 4 vCPUs (Intel Xeon).", "r²SCAN single point (4 atoms, 1,920 k-points): 48 s on 4 vCPUs (AMD EPYC).", "Together these used 33 vCPU-minutes."]}}